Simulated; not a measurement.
{"formula": "YAuGeS3", "space_group": "Pnma", "property": "lattice thermal conductivity", "of": {"temperature_K": 300}, "method": {"name": "the phonons' Boltzmann equation with three-phonon, four-phonon and isotope scattering, and wave-like tunnelling between branches, on forces from r²SCAN", "program": "The DFT code, phono3py 4.13 and FourPhonon 1.3, with our own scripts for the force constants", "known_error": "In our test of r²SCAN near 300 K on 7 crystals with such strongly damped phonons, it was typically a factor of 1.4 from the measured value, and mostly too low."}, "notes": ["The crystal is taken as perfectly ordered, and any mixing of its elements on one kind of site, as in a solid solution, would usually lower the conductivity, and greatly if their masses differ widely.", "The conductivity is a mean over directions, for the perfect lattice as it is at 0 K, whether or not that survives to this temperature.", "The force constants were fitted to the forces in 58 randomly displaced supercells, with Born charges found by perturbation theory with r²SCAN.", "The strongest bonds set the cubic forces' share, which says little of a loosely held atom.", "The carriers' medians are weighted by the heat that each mode carries, and that of the free path needn't be the product of the other two. These medians follow whichever modes still carry the heat, so more scattering can raise them.", "Branches are counted from the lowest at each wavevector.", "The phonons' mesh has 325 wavevectors, and a listed mode's share of the heat is that of all its equivalent wavevectors together. The modes nearest Γ also stand for the longer waves that the mesh misses, so their shares, and those of the lowest frequencies, depend on the mesh. The four-phonon rates are sampled at random, so the lifetime and share of a mode that is scattered mostly that way can be far off.", "Tunnelling between branches is in the conductivity, and is left out of the shares of the heat and of the medians.", "Wavevectors q are in the reciprocal axes of the conventional cell.", "The values leave out spin–orbit coupling."], "caution": "Some of these results are doubtful; see the notes after them.", "structure": {"cell": {"a": 11.264, "b": 3.964, "c": 12.101}, "sites": [["Y", "4c", 0.0036, 0.25, 0.1646], ["Au", "4c", 0.3082, 0.25, 0.9108], ["Ge", "4c", 0.1787, 0.25, 0.5865], ["S", "4c", 0.1062, 0.25, 0.9535], ["S", "4c", 0.2558, 0.25, 0.2049], ["S", "4c", 0.4898, 0.25, 0.8228]], "relaxed_in": "r²SCAN", "starting_structure": "a calculated one from the Open Quantum Materials Database"}, "values": {"conductivity_W_per_m_K": 0.65, "conductivity_by_axis_W_per_m_K": {"a": 0.67, "b": 0.84, "c": 0.45}, "isotopically_pure_conductivity_W_per_m_K": 0.66, "conductivity_in_100_nm_grains_W_per_m_K": 0.61, "conductivity_by_axis_within_one_100_nm_grain_W_per_m_K": {"a": 0.6, "b": 0.79, "c": 0.43}, "frequency_below_which_heat_is_carried_in_100_nm_grains_cm-1": {"50%": 56, "90%": 226}, "percent_of_heat_by_the_lowest_three_branches_in_100_nm_grains": 26, "lattice_thermal_diffusivity_mm2_per_s": 0.38, "isochoric_heat_capacity_MJ_per_m3_K": 1.71, "heat_carriers": {"median_free_path_nm": 2.0, "median_speed_km_per_s": 1.4, "median_lifetime_ps": 1.8, "percent_of_heat_capacity_that_carries_half_the_heat": 3.8}, "frequency_below_which_heat_is_carried_cm-1": {"50%": 48, "90%": 217}, "percent_of_heat_by_frequency_cm-1": {"0 to 50": 52, "50 to 100": 20, "100 to 150": 9, "150 to 200": 6, "200 to 250": 5, "250 to 300": 6, "over 300": 1}, "percent_of_heat_by_branch": {"1": 10, "2": 17, "3": 6, "4": 4, "5": 3, "6": 4, "7 to 72": 56}, "modes_that_carry_the_most_heat": [{"branch": 2, "at": "q = (1/5, 0, 0)", "equivalent_wavevectors": 2, "frequency_cm-1": 10, "speed_km_per_s": 1.7, "lifetime_ps": 62, "percent_of_heat": 3.8}, {"branch": 2, "at": "q = (0, 1/13, 0)", "equivalent_wavevectors": 2, "frequency_cm-1": 12, "speed_km_per_s": 1.8, "lifetime_ps": 47, "percent_of_heat": 3.6}, {"branch": 3, "at": "q = (1/5, 0, 0)", "equivalent_wavevectors": 2, "frequency_cm-1": 25, "speed_km_per_s": 3.9, "lifetime_ps": 9.4, "percent_of_heat": 2.9}, {"branch": 2, "at": "q = (1/5, 0, 1/5)", "equivalent_wavevectors": 4, "frequency_cm-1": 15, "speed_km_per_s": 1.9, "lifetime_ps": 15, "percent_of_heat": 1.9}, {"branch": 4, "at": "q = (1/5, 0, 1/5)", "equivalent_wavevectors": 4, "frequency_cm-1": 28, "speed_km_per_s": 3.2, "lifetime_ps": 5.2, "percent_of_heat": 1.9}, {"branch": 1, "at": "q = (1/5, 0, 0)", "equivalent_wavevectors": 2, "frequency_cm-1": 9, "speed_km_per_s": 1.7, "lifetime_ps": 26, "percent_of_heat": 1.5}, {"branch": 1, "at": "q = (0, 0, 1/5)", "equivalent_wavevectors": 2, "frequency_cm-1": 9, "speed_km_per_s": 1.6, "lifetime_ps": 28, "percent_of_heat": 1.3}, {"branch": 2, "at": "q = (0, 1/13, 1/5)", "equivalent_wavevectors": 4, "frequency_cm-1": 14, "speed_km_per_s": 1.5, "lifetime_ps": 15, "percent_of_heat": 1.3}], "heat_capacity_weighted_anharmonic_linewidth_percent_of_frequency": 7.1, "cubic_forces_at_classical_thermal_displacements_percent_of_harmonic": 21, "four_phonon_percent_of_heat_carrying_phonons_scattering": 24, "tunnelling_percent_of_conductivity": 36}, "ground_state": {"method": "r²SCAN", "program": "dft", "energy_above_hull_meV_per_atom": 113, "magnetic_order": "none"}, "notes_on_the_results": {"notes": ["The conductivity would be 26% higher without four-phonon scattering, and 1% lower in the relaxation-time approximation.", "Our own correction for the longest sound waves, which phono3py's mesh samples poorly, gives 7% of the conductivity.", "The grains' walls are taken to scatter every phonon. The conductivity in grains includes 0.24 W/(m K) of tunnelling, which was calculated again with the walls' scattering added to the modes' widths. The values by axis within one grain include tunnelling.", "Tunnelling isn't calculated again for the mean values without four-phonon scattering and with one isotope of each element, but is held at 0.24 W/(m K).", "By the fitted force constants, the lowest optical mode at Γ is 29 cm⁻¹, moving the atoms mostly along b, with 98% of its kinetic energy on Au; and the lowest mode of the waves that double the cell, at q = (0, 0, 1/2), is 21 cm⁻¹, moving the atoms mostly along b, with 67% of its kinetic energy on Au, 12% on Ge and 11% on S. Under 40 cm⁻¹ the fit can be off by tens of cm⁻¹, and can hide a weak instability. A mode can be low because its atoms are heavy, so these shares needn't show which atom is held most loosely.", "At 300 K its phonons are strongly damped. Heat then also shifts their frequencies, which is left out, and can change the value by a third or more.", "A separate calculation of its harmonic spectrum, by frozen waves, found no imaginary mode at its own wavevectors.", "The remaining notes are on the crystal's structure and ground state.", "In r²SCAN, a gap as narrow as this crystal's is often half the real one, or less."]}, "run_times": {"this_property": ["Drawing of randomly displaced supercells: 2 s on 4 vCPUs (AMD EPYC).", "r²SCAN single point, 62 runs: from 11 s (72 atoms, 2×2×2 k-mesh) to 3.9 min (120 atoms, 12 k-points) on 16 vCPUs, summing to 83 min.", "r²SCAN DFPT permittivity and Born charges with their ground state (24 atoms, 84 k-points, further k-points of its own for the field's response): 3.8 min on 16 vCPUs (Intel Xeon).", "phono3py and FourPhonon, phonon Boltzmann transport with three-phonon scattering and randomly sampled four-phonon processes, after a fit of force constants to given forces (24 atoms, 325 three-phonon q-points): 4.6 min on 16 vCPUs (Intel Xeon).", "Together these used 24 vCPU-hours."]}}